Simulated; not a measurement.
{"formula": "Fr4TlBr5", "space_group": "I4", "property": "band gap", "method": {"name": "HSE06, without phonons or spin–orbit coupling, but for the values that name the coupling", "program": "dft", "known_error": "In our tests on ten halides of Tl or Pb, HSE06 without spin–orbit coupling missed the measured gap by 0.3 eV on average, either way."}, "notes": ["HSE06's band edges were sought on its k-mesh, at points where the ground state's bands lie at or near their edges, and where its own levels pointed to a narrower gap. So a place that symmetry doesn't fix is usually taken from those bands, and is only rough.", "The change that spin–orbit coupling makes to the gap is from HSE06 made self-consistent with it.", "In our tests on five halides of Tl or Pb, HSE06's gap with the coupling was 0.4 to 1.0 eV narrower than the measured one.", "Coordinates of k are in the reciprocal axes of the conventional cell.", "The remaining notes are on the crystal's structure and ground state.", "Nearly all the compounds of Fr from which the hull is built are copies of like elements' compounds, so a missing competing phase is likelier than usual."], "values": {"band_gap_eV": 4.74, "gap_type": "indirect, but nearly direct", "valence_top_at": "zone-boundary point k = (0.5, 0.5, 0.5)", "conduction_bottom_at": "near k = (0.02, 0.03, 0.49)", "least_direct_gap_eV": 4.77, "least_direct_gap_at": "zone-boundary point k = (0.5, 0, 0.5)", "band_gap_with_spin_orbit_eV": 4.41, "gap_type_with_spin_orbit": "direct, or nearly so", "least_direct_gap_with_spin_orbit_eV": 4.41}, "structure": {"cell": {"a": 11.355, "c": 7.29}, "sites": [["Fr", "8c", 0.0933, 0.2993, 0], ["Tl", "2a", 0, 0, 0.5047], ["Br", "2a", 0, 0, 0.0769], ["Br", "8c", 0.095, 0.281, 0.5003]], "relaxed_in": "r²SCAN+rVV10", "starting_structure": "a guess, made by putting other elements into another crystal's structure, with its cell estimated from like compounds, by learned potentials and a fit to DFT's volumes"}, "ground_state": {"method": "r²SCAN+rVV10", "program": "dft", "energy_above_hull_meV_per_atom": 60, "band_gap_eV": 4.2, "band_gap_with_spin_orbit_eV": 3.86, "magnetic_order": "none"}, "run_times": {"this_property": ["HSE06 single point with band energies, 2 runs (10 atoms, 3×3×3 k-mesh, bands at 5 k-points): 30 to 34 s each on 32 vCPUs (Intel Xeon).", "HSE06+SOC single point with band energies (10 atoms, 3×3×3 k-mesh, bands at 5 k-points): 3.3 h on 16 vCPUs (Intel Xeon).", "Together these used 53 vCPU-hours."]}}